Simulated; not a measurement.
{"formula": "BiMnO4", "space_group": "P2/c", "property": "relaxed structure and formation energy", "method": {"name": "r²SCAN+U (U = 1.7 eV on Mn)", "program": "dft", "known_error": "On oxides and halides with a U in our tests, it missed measured formation enthalpies by 0.03 eV per atom and volumes by 1% on average. Its competing phases and elements may have used any of our builds. Put on one zero, their energies agreed within 0.13 meV per atom in nine of ten, but about one magnetic run in fifty ended in another state."}, "notes": ["A learned potential took the relaxation's first steps, and DFT finished it. No distortion of lower symmetry was looked for, except any that an order of spins or orbitals brings, so the crystal may be unstable against one.", "The values with spin–orbit coupling rest on a further run, with no atom moved and the spins started along c. All the others leave it out. In our tests on four compounds of Pb, formation energies lay 0.12 eV per atom below measured enthalpies on average without the coupling, and 0.03 below with it.", "The hull is built from a list of measured and predicted phases of these elements, in the same method. Most of those were relaxed by a learned potential and then loosely by DFT, which in a few left the potential's cell as it was.", "The energies of the metals with a U, and of O₂, F₂ and Cl₂, each have a shift that is fitted to measured formation enthalpies.", "A label such as Bi1 counts that element's sites, in the structure's order.", "The formation energy is relative to rhombohedral Bi, Mn's fitted energy and O₂'s fitted energy.", "Its gap is called direct or indirect in the zone of the magnetic cell, which is twice as large as the crystal's primitive cell and folds its bands.", "In our tests on oxides, the gap in r²SCAN with a U missed measured ones by 0.5 eV on average, and was about as often too wide as too narrow.", "r²SCAN+U can choose the wrong magnetic order, or give one to a crystal that really has none."], "caution": "Some of these results are doubtful; see the notes after them.", "structure": {"cell": {"a": 5.718, "b": 8.538, "c": 6.815, "beta": 112.69}, "sites": [["Bi", "2e", 0, 0.1255, 0.25], ["Bi", "2f", 0.5, 0.3696, 0.25], ["Mn", "2e", 0, 0.7554, 0.25], ["Mn", "2f", 0.5, 0.7788, 0.25], ["O", "4g", 0.1338, 0.2524, 0.0506], ["O", "4g", 0.2119, 0.0805, 0.7283], ["O", "4g", 0.2767, 0.3723, 0.7696], ["O", "4g", 0.3603, 0.2174, 0.4498]], "relaxed_in": "r²SCAN+U (U = 1.7 eV on Mn)", "before_relaxation": {"source": "a calculated one from the Alexandria database", "space_group": "C2/c", "cell": {"a": 7.152, "b": 8.499, "c": 5.881, "beta": 116.74}, "sites": [["Bi", "4e", 0, 0.1225, 0.25], ["Mn", "4e", 0, 0.5141, 0.25], ["O", "8f", 0.0241, 0.3527, 0.4873], ["O", "8f", 0.2005, 0.0234, 0.0826]]}}, "values": {"formation_energy_eV_per_atom": -1.446, "energy_above_hull_meV_per_atom": 100, "band_gap_eV": 0.61, "gap_is_direct": false, "least_direct_gap_eV": 0.66, "density_g_per_cm3": 7.1, "volume_Å3_per_atom": 12.79, "magnetic_order": "antiferromagnetic", "kind_of_order_is_decided_in_this_method": true, "net_moment_μB_per_formula_unit": 0.0, "formation_energy_with_spin_orbit_eV_per_atom": -1.365, "band_gap_with_spin_orbit_eV": 0.59, "dimensions_of_bonding": 3, "is_polar": false, "nearest_neighbours_Å": {"Mn–O": 1.86, "Bi–O": 2.1}, "neighbours": {"Bi1": "6 O (2 at 2.10, 2 at 2.13 and 2 at 2.17 Å) [distorted BiO₆ trigonal prism]", "Bi2": "8 O (4 at 2.24, 2 at 2.58 and 2 at 3.02 Å)", "Mn1 and Mn2": "6 O at 1.86 to 2.00 Å [MnO₆ octahedron, angles 82 to 109°]", "O1 and O4": "1 Mn at 1.89 Å and 2 Bi at 2.10 to 2.24 Å", "O2": "2 Mn at 1.89 and 2.00 Å and 1 Bi at 2.17 Å", "O3": "2 Mn at 1.86 and 1.88 Å (100° apart) and 2 Bi at 2.58 and 3.02 Å"}, "shortest_distances_of_other_pairs_Å": {"Mn–Mn": 2.87, "Bi–Mn": 3.16, "Bi–Bi": 3.54}, "lowest_mixture_of_other_formulas": [{"formula": "Bi3Mn3O11", "space_group": "Pn-3", "share_of_atoms": 0.944, "formation_energy_eV_per_atom": -1.637, "structure_is_by_analogy": true}, {"formula": "O2", "share_of_atoms": 0.056}], "energy_above_that_mixture_meV_per_atom": 100}, "notes_on_the_results": {"notes": ["The crystal's relaxation began in space group C2/c with 12 atoms in the primitive cell, and didn't keep that symmetry.", "Through its 6 O, Bi1 shares edges with 2 Bi and 1 Mn, and corners with 6 Mn. Through its 8 O, Bi2 shares edges with 4 Bi and 5 Mn, and corners with 2 Mn. Through its 6 O, each Mn shares edges with 3 Bi and 2 Mn, and corners with 4 Bi.", "Another structure of this formula, one built by analogy with a form of BiVO₄, in space group I4_1/amd, lies 73 meV per atom above the crystal.", "Occupations of the d shells' natural orbitals, out of 1 for each spin, with U = 1.7 eV on Mn: Mn2, majority 0.99 × 3, 0.50, 0.49 and minority 0.31 × 2, 0.14, 0.13, 0.11; Mn1, majority 0.99 × 2, 0.98, 0.49, 0.48 and minority 0.33, 0.31, 0.15, 0.13, 0.12.", "Spin–orbit coupling changes the gap by at most a third, and on average narrows the direct gaps by under a third of the least one, so the bands are taken not to be inverted by it. Its band edges weren't searched for again with spin–orbit coupling, so its gap with that may be too wide."]}, "run_times": {"relaxation_and_ground_state": ["The learned potential PET-OMat, first guess at the structure, which DFT may not use (12 atoms): 12 s on 4 vCPUs (AMD EPYC).", "r²SCAN+U single point, 14 runs (12 atoms): from 6 s (120 k-points, light settings) to 20 s (128 k-points, spin-polarised, light settings) on 4 vCPUs, summing to 3.5 min.", "r²SCAN+U single point, 21 runs (spin-polarised): from 7 s (24 atoms, 48 k-points, light settings) to 2.7 min (48 atoms, 192 k-points) on 16 vCPUs, summing to 11 min.", "r²SCAN+U search for the lowest filling of the orbitals (12 atoms, 16 k-points, spin-polarised, light settings): 9 s on 4 vCPUs (AMD EPYC).", "r²SCAN+U relaxation, 5 runs (spin-polarised): from 17 s (12 atoms, 294 k-points, 6 steps) to 2.9 min (48 atoms, 84 k-points, 11 steps) on 16 vCPUs (AMD EPYC), summing to 6.2 min.", "r²SCAN+U single point with band energies, 4 runs (48 atoms, spin-polarised): from 29 s (20 k-points, bands at 14 k-points) to 2.5 min (192 k-points, bands at 60 k-points) on 16 vCPUs (AMD EPYC), summing to 7.0 min.", "r²SCAN+U+SOC single point with band energies (48 atoms, 20 k-points, bands at 14 k-points): 86 s on 16 vCPUs (AMD EPYC).", "Together these used 7.2 vCPU-hours."]}}